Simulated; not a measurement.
{"material": "amorphous C₆₅H₃₅ at 1.672 g/cm³", "family": "covalent amorphous films", "design": {"base": "C", "second": "H", "second_percent": 35, "third": null, "third_percent": 0, "fourth": null, "fourth_percent": 0, "packing": 63}, "nominal_atomic_percent": {"C": 65.0, "H": 35.0}, "method": "One cell of this glass, which learned potentials quenched from the melt and DFT then relaxed. One cell's values scatter about the glass's. Springs hindered gas molecules from forming while it was hot, and where there is Si they also hinder any O from bonding to C or H. The density is an input. So fast a quench leaves far more dangling bonds than a real film has, and the composition may really crystallise or unmix. VASP then calculated the cells in r²SCAN+rVV10 at one k-point, without spin. A cell counts as relaxed if no force is over 0.15 eV/Å. A learned potential proposes how the ions follow a strain or a field, and directions in which it slides are pinned. That can leave one cell's modulus a fifth too high. The moduli are Voigt's averages, an upper bound. Neighbours are counted within 0.4 Å of the sum of their covalent radii but not across four-membered rings, and their means are over the atoms other than hydrogen. The mean bond length averages each kind of bond's median, and leaves out bonds to hydrogen. The formation energy is from the elements' crystals and molecules, whose runs had their own cutoff and k-meshes, with no correction. The electrons' responses are plain r²SCAN's. The spectrum is of independent electrons on a finer mesh, with the empty bands raised by HSE06's shift. The index is at 633 nm, from ε∞ in a finite field, with that spectrum's dispersion. A defect's absorption can pull a cell's index below √ε∞.", "check_against_measurements": {"summary": "Against measurements on deposited films, at their measured densities, this method's mean error, and its root-mean-square error in a change, were: Young's modulus 15% high and 31% (9 cases, and 4 with no value); index 31% high and 76% (10 cases, and 7 with no value); dielectric constant κ 4% low and 23% (13 cases, and 1 with no value). Over amorphous materials of all sorts, they were 1% high and 2% for 50 bond lengths, and 1% high and 13% for 53 coordination numbers. The index did no better than predicting no change. No formation energy or thermal conductivity was compared.", "properties": {"Young's modulus": {"bar": "missed, with an error in a change of 31%, against a bar of 22% and 143% for predicting no change", "least_change_taken_as_resolved": "37%"}, "dielectric constant κ": {"bar": "missed, with an error in a change of 23%, against a bar of 15% and 40% for predicting no change", "least_change_taken_as_resolved": "27%"}, "mean bond length": {"bar": "missed, with an error in a change of 2.7% among films, against a bar of 2% and 22% for predicting no change", "least_change_taken_as_resolved": "4%"}, "mean coordination number": {"bar": "missed, with an error in a change of 13% (15% among films), against a bar of 10% and 69% for predicting no change", "least_change_taken_as_resolved": "17%"}}, "failed": {"refractive index": "an error in a change of 76%, against a bar of 3.5% and 18% for predicting no change"}}, "atoms_in_the_cell": {"C": 85, "H": 46}, "density_g_per_cm3": 1.672, "youngs_modulus_gpa": 98.919, "mean_coordination": 3.224, "mean_bond_length_angstrom": 1.449, "formation_energy_ev_per_atom": 0.163, "pressure_gpa": -0.216, "bulk_modulus_gpa": 72.048, "shear_modulus_gpa": 38.908, "failures": [], "structure_from_the_learned_potential": {"cubic_cell_side_angstrom": 10.196, "positions_angstrom": {"C": [[1.248, 10.127, 4.023], [6.343, 6.241, 1.95], [3.447, 5.014, 5.596], [8.906, 3.145, 5.831], [4.282, 5.007, 6.711], [2.797, 9.22, 8.572], [4.701, 3.775, 7.332], [2.93, 10.193, 9.652], [7.503, 9.67, 5.832], [8.19, 3.905, 8.076], [5.494, 7.437, 1.692], [3.398, 7.524, 5.655], [5.144, 8.037, 2.848], [1.891, 1.918, 8.375], [5.141, 2.012, 10.034], [1.094, 4.953, 4.174], [4.491, 2.562, 6.685], [4.068, 2.203, 0.908], [5.658, 7.253, 3.932], [9.518, 8.976, 3.103], [8.0, 1.575, 3.156], [8.187, 7.421, 6.458], [1.173, 7.594, 3.949], [3.169, 1.159, 5.038], [1.861, 3.696, 4.363], [2.065, 5.814, 9.613], [8.53, 5.076, 8.983], [6.202, 4.013, 0.688], [0.56, 8.703, 7.264], [5.283, 10.138, 4.944], [10.086, 2.385, 3.881], [3.059, 3.727, 5.088], [6.218, 7.744, 5.106], [1.478, 9.177, 8.246], [8.433, 8.799, 6.442], [4.016, 8.744, 7.813], [1.27, 2.422, 4.164], [3.283, 10.006, 0.744], [1.423, 4.216, 1.203], [3.659, 2.471, 5.541], [5.134, 7.54, 0.258], [6.04, 5.391, 0.77], [5.967, 5.888, 3.392], [7.638, 2.304, 1.961], [1.9, 1.164, 4.416], [5.21, 4.15, 8.638], [10.134, 10.196, 3.452], [7.196, 1.243, 4.226], [9.528, 9.301, 7.218], [9.41, 3.489, 4.581], [2.42, 5.256, 0.82], [8.525, 1.769, 6.276], [5.805, 1.02, 4.223], [8.948, 10.063, 9.484], [2.62, 2.085, 0.554], [3.777, 7.384, 7.147], [10.192, 4.815, 7.302], [5.472, 6.169, 9.953], [8.543, 2.549, 8.672], [6.666, 3.249, 1.865], [10.12, 7.753, 3.29], [2.886, 6.284, 5.125], [5.13, 5.606, 8.72], [9.962, 5.364, 8.619], [5.818, 8.719, 9.788], [3.274, 1.053, 1.485], [3.847, 10.067, 5.126], [5.615, 3.395, 9.749], [9.121, 4.053, 6.932], [7.107, 6.894, 5.824], [1.736, 6.292, 4.306], [6.286, 9.159, 5.342], [3.071, 8.791, 5.057], [8.747, 1.474, 7.661], [0.595, 5.903, 9.525], [1.849, 8.833, 4.302], [9.442, 1.279, 3.415], [4.543, 6.125, 7.519], [7.84, 0.838, 5.487], [9.079, 0.181, 8.158], [9.263, 8.757, 10.087], [9.934, 4.801, 4.374], [5.439, 8.959, 8.344], [1.51, 2.902, 1.048], [2.421, 1.363, 9.471]], "H": [[7.159, 3.89, 7.743], [5.941, 1.39, 0.24], [6.964, 5.823, 5.814], [8.302, 2.165, 1.117], [6.732, 5.337, 3.929], [0.931, 9.801, 8.932], [4.733, 1.525, 9.16], [2.77, 7.095, 7.5], [7.87, 5.921, 8.766], [3.504, 9.061, 1.201], [5.763, 9.972, 8.091], [8.514, 9.014, 2.698], [5.171, 1.551, 3.525], [4.055, 7.675, 0.137], [1.765, 1.373, 7.451], [3.087, 1.072, 2.542], [0.032, 8.77, 0.413], [0.899, 4.953, 6.729], [0.783, 7.915, 6.558], [5.052, 5.282, 3.383], [9.441, 2.639, 9.298], [8.53, 8.491, 0.651], [4.012, 9.453, 6.973], [6.892, 8.567, 9.822], [2.388, 6.074, 1.546], [4.63, 8.974, 2.961], [4.869, 1.637, 7.102], [7.411, 6.527, 1.943], [4.274, 2.969, 1.642], [8.889, 6.783, 6.97], [9.593, 6.868, 2.961], [2.46, 5.156, 8.84], [2.538, 6.789, 9.491], [6.173, 3.497, 2.8], [5.61, 9.594, 0.203], [8.426, 4.857, 10.043], [8.563, 0.621, 10.156], [0.116, 6.28, 0.228], [9.312, 7.97, 9.341], [0.627, 2.316, 1.278], [9.344, 5.659, 4.665], [0.482, 4.579, 1.6], [3.436, 4.87, 0.804], [7.742, 2.232, 9.345], [6.062, 8.315, 7.727], [1.556, 2.946, 8.394]]}}, "structure_relaxed_by_dft": {"cubic_cell_side_angstrom": 10.196, "positions_angstrom": {"C": [[1.265, 10.123, 4.099], [6.014, 6.244, 2.255], [3.487, 4.976, 5.669], [8.953, 3.126, 5.789], [4.328, 4.98, 6.787], [2.903, 9.217, 8.478], [4.713, 3.757, 7.44], [2.982, 0.002, 9.579], [7.567, 9.666, 5.783], [8.162, 3.898, 8.002], [5.272, 7.495, 1.888], [3.795, 7.454, 5.352], [4.769, 8.088, 2.973], [1.913, 1.936, 8.328], [5.211, 2.021, 10.126], [1.131, 4.944, 4.227], [4.522, 2.545, 6.781], [4.078, 2.181, 0.951], [5.048, 7.282, 4.272], [9.586, 8.963, 3.102], [8.045, 1.587, 3.134], [8.313, 7.413, 6.218], [1.219, 7.591, 4.015], [3.2, 1.157, 5.076], [1.885, 3.679, 4.435], [2.014, 5.827, 9.563], [8.444, 5.111, 8.894], [6.177, 4.067, 0.85], [0.63, 8.68, 7.192], [5.331, 10.139, 4.928], [10.127, 2.383, 3.84], [3.071, 3.689, 5.186], [6.238, 7.776, 5.037], [1.579, 9.159, 8.141], [8.505, 8.779, 6.358], [4.158, 8.731, 7.767], [1.296, 2.418, 4.197], [3.25, 9.993, 0.687], [1.391, 4.201, 1.152], [3.68, 2.447, 5.627], [5.064, 7.592, 0.388], [5.883, 5.436, 0.981], [5.297, 5.882, 3.589], [7.647, 2.309, 1.975], [1.928, 1.159, 4.461], [5.232, 4.172, 8.762], [10.169, 10.18, 3.476], [7.242, 1.238, 4.216], [9.597, 9.279, 7.162], [9.442, 3.478, 4.537], [2.387, 5.244, 0.759], [8.615, 1.759, 6.237], [5.84, 1.016, 4.226], [9.015, 10.052, 9.43], [2.643, 2.094, 0.511], [3.949, 7.39, 7.032], [10.182, 4.82, 7.291], [5.414, 6.205, 10.112], [8.568, 2.562, 8.625], [6.746, 3.362, 1.966], [0.013, 7.733, 3.312], [2.957, 6.22, 5.112], [5.159, 5.643, 8.82], [9.898, 5.381, 8.597], [5.821, 8.723, 9.91], [3.228, 1.034, 1.449], [3.884, 10.051, 5.102], [5.661, 3.429, 9.862], [9.124, 4.062, 6.881], [7.226, 6.916, 5.518], [1.791, 6.26, 4.376], [6.344, 9.148, 5.286], [3.154, 8.819, 5.009], [8.809, 1.473, 7.612], [0.535, 5.918, 9.505], [1.865, 8.838, 4.412], [9.49, 1.269, 3.384], [4.628, 6.129, 7.568], [7.909, 0.814, 5.435], [9.135, 0.157, 8.102], [9.345, 8.742, 10.025], [9.968, 4.799, 4.358], [5.562, 8.902, 8.415], [1.503, 2.886, 0.992], [2.48, 1.382, 9.404]], "H": [[7.14, 3.842, 7.636], [6.006, 1.409, 0.36], [7.143, 5.844, 5.377], [8.188, 2.091, 1.058], [5.82, 5.167, 4.225], [1.037, 9.805, 8.816], [4.854, 1.527, 9.227], [2.887, 7.15, 7.22], [7.8, 5.943, 8.582], [3.434, 9.043, 1.152], [5.938, 9.9, 8.156], [8.594, 8.982, 2.658], [5.187, 1.638, 3.625], [3.999, 7.731, 0.168], [1.798, 1.398, 7.393], [2.973, 1.041, 2.497], [0.154, 8.757, 0.282], [0.92, 4.967, 6.762], [0.829, 7.885, 6.483], [4.334, 5.441, 3.318], [9.457, 2.702, 9.259], [8.662, 8.486, 0.639], [4.204, 9.481, 6.962], [6.89, 8.545, 10.036], [2.386, 6.059, 1.497], [4.196, 8.998, 2.97], [4.897, 1.617, 7.204], [7.082, 6.446, 2.466], [4.265, 2.92, 1.722], [9.032, 6.74, 6.661], [9.71, 6.845, 2.937], [2.392, 5.168, 8.774], [2.493, 6.805, 9.437], [6.512, 3.768, 2.949], [5.592, 9.64, 0.258], [8.27, 4.93, 9.956], [8.659, 0.619, 10.113], [0.071, 6.289, 0.221], [9.344, 7.952, 9.275], [0.639, 2.271, 1.247], [9.349, 5.659, 4.587], [0.443, 4.558, 1.55], [3.395, 4.832, 0.719], [7.756, 2.22, 9.278], [6.215, 8.213, 7.868], [1.542, 2.955, 8.372]]}}, "run_times": ["melt and quenches on learned NEPs in LAMMPS, and an anneal on PET-MAD-S 1.6, 6 runs (131 to 132 atoms): 4,568 to 5,992 s each on 4 vCPUs (Intel Xeon).", "r²SCAN+rVV10 relaxation in VASP, 5 runs (131 to 132 atoms): 503 to 873 s each on 16 vCPUs (AMD EPYC, Intel Xeon).", "r²SCAN response to a field in VASP, with no result, 2 runs: 3,370 to 4,529 s each on 16 vCPUs (Intel Xeon).", "r²SCAN+rVV10 elastic constants in VASP, 5 runs (131 to 132 atoms): 634 to 912 s each on 16 vCPUs (AMD EPYC, Intel Xeon).", "HSE06 levels in VASP, 3 runs (131 to 132 atoms): 83 to 105 s each on 16 vCPUs (AMD EPYC, Intel Xeon).", "r²SCAN optical spectrum in VASP, 3 runs (131 to 132 atoms): 160 to 388 s each on 16 vCPUs (AMD EPYC, Intel Xeon).", "r²SCAN response to a field in VASP (132 atoms): 1,291 s on 16 vCPUs (Intel Xeon).", "r²SCAN+rVV10 force constants in VASP (132 atoms): 666 s on 16 vCPUs (AMD EPYC)."]}